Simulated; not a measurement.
{"material": "amorphous SiO₂/largely crystalline HfO₂ with an oxide layer of 75% Ac and 25% Lu", "family": "dipole layers between amorphous silica and largely crystalline hafnia", "design": {"dopant": "Ac", "codopant": "Lu", "share": 25}, "added_cations_1e14_per_cm2": {"Ac": 5.44, "Lu": 1.81}, "method": "Learned potentials made this structure. NEP89 quenched the two films, and PET-MAD relaxed them, and then, with every mass set to 25 u, melted the middle of the stack at 5000 K, held it at 3200 K for 4.5 ps, cooled it to 1400 K in 9 ps and then to 100 K, and relaxed it. r²SCAN at 500 eV (PAW, Γ point, dipole correction) then relaxed it for up to 12 steps, towards 0.12 eV/Å. Atoms tagged 0 stayed where the potentials put them, and those tagged 2 moved as one body. The undoped stacks' and crystalline oxides' values were calculated beforehand in the DFT code, with the same PAW files. A threshold shift is the vacuum step of a blank, which is the same stack with a layer of HfO₂, less this stack's.", "check_against_measurements": "This method missed its check: for six elements, differences between mean shifts were 0.32 V off, where 0.25 was allowed and predicting no change gives 0.44. That supports a large change's direction, and not its size. The other quantities are unchecked. No measured shift was compared for Ac. No measured shift was compared for Lu.", "limits": "There is no silicon channel, gate metal or fixed charge, and the layer was put at the interface by hand. The potentials have no explicit long-range electrostatics. PET-MAD's energies favour large dipoles more than r²SCAN's do, so it probably exaggerates differences between layers. The slab's free faces can set its gap. The melt's height is fixed by an assumed volume for each oxide, which the added thickness mostly repeats.", "note": "This is one small glass. Its step scatters from glass to glass by 0.6 to 1.2 V, depending on the layer, so only the mean of many is a prediction. A state's shares are as the DFT code divides it among the atoms, and another division would give other shares.", "zero_of_the_shifts": "The blank only adds HfO₂ to HfO₂, which should shift nothing, yet its vacuum step lies 0.26 ± 0.05 V from that of the stack with no layer, for an unknown cause. So the zero of these shifts is unsure by about that much, and those from the blank were mostly more negative than the measured ones.", "threshold_shift_of_all_cells_V": {"mean": -0.499, "standard_error": 0.071, "cells": 128, "mean_from_the_stack_with_no_layer": -0.234}, "r2SCAN": {"vacuum_step_hafnia_less_silica_eV": -1.862, "slab_gap_eV": 3.877, "highest_filled_state_shares": {"O": 0.91, "Si": 0.03, "Hf": 0.0, "Ac": 0.05, "Lu": 0.0}, "lowest_empty_state_shares": {"O": 0.4, "Si": 0.0, "Hf": 0.59, "Ac": 0.0, "Lu": 0.0}, "threshold_shift_V": 0.312, "largest_force_left_eV_per_angstrom": 0.107, "dopants": {"Ac": {"effective_coordination_number": 5.65, "oxygen_bond_angstrom": 2.498, "share_of_its_oxygens_on_Si": 0.56, "share_of_its_oxygens_on_Hf": 0.59}, "Lu": {"effective_coordination_number": 5.19, "oxygen_bond_angstrom": 2.186, "share_of_its_oxygens_on_Si": 0.33, "share_of_its_oxygens_on_Hf": 0.75}}, "Si_O_Si_bridges": 40, "oxygens_on_one_Si": 16, "O_O_bonds": 0}, "structure_from_the_learned_potentials": {"cell_angstrom": [10.5, 10.5, 30.0], "elements": "O O Si O O O O O O O Si O O O Si Si O O Si Si O O Si Si O O Si O Si Si O Si Si Si Si Si O Si Si O Si O Si O O O O O Si O O O O O O Si O O O O O O O Si O O Si O O O O O Hf O O Hf O O O O O Hf Hf Hf O Hf O O O O Hf O O O Hf O O Hf Hf O O O O O O O Hf O O O Hf Hf Hf O O O O O O O O Hf O O O Hf Hf Hf O Hf O Hf O O Hf O O O O Hf Hf Hf O O Ac O O Ac O Lu O Lu O O Ac Ac O Ac O O O O Ac O", "tags": "01011101001011010000100101111100011100000000010100001111011111011111100021121221221111222221221111221121121221112112212122112112122221121122122111111111111111111111", "positions_angstrom": [[8.918, 8.432, 8.482], [7.418, 1.087, 13.551], [9.775, 1.052, 7.248], [7.543, 9.814, 10.185], [2.451, 7.131, 11.32], [5.836, 0.755, 11.409], [4.837, 8.443, 8.08], [10.46, 2.781, 10.633], [6.283, 1.078, 8.696], [0.777, 1.049, 6.661], [7.259, 6.712, 12.151], [5.702, 6.305, 5.652], [0.739, 0.297, 11.212], [4.772, 6.931, 10.108], [7.134, 6.383, 6.524], [5.214, 8.268, 13.583], [3.78, 4.45, 5.397], [2.109, 9.531, 5.536], [1.842, 8.138, 6.378], [5.511, 2.351, 8.05], [9.632, 8.536, 11.114], [2.535, 3.349, 7.351], [4.111, 5.93, 6.048], [8.928, 3.312, 10.496], [6.579, 3.515, 7.828], [1.682, 3.745, 16.831], [0.54, 1.353, 10.047], [4.037, 2.814, 17.369], [3.766, 7.947, 10.901], [8.46, 8.472, 10.038], [4.159, 5.885, 7.672], [8.142, 3.76, 7.55], [2.794, 3.078, 8.92], [4.717, 0.38, 15.142], [3.174, 4.208, 17.31], [9.488, 5.051, 13.171], [8.94, 2.442, 6.949], [2.239, 0.499, 6.234], [9.228, 8.556, 6.892], [8.087, 7.658, 6.122], [5.133, 6.892, 8.515], [8.111, 5.044, 6.525], [3.501, 2.99, 6.086], [4.367, 2.756, 9.119], [4.866, 2.257, 6.576], [9.657, 4.165, 14.562], [2.849, 6.98, 5.729], [6.339, 4.323, 14.682], [3.508, 9.333, 8.41], [3.264, 0.193, 7.516], [6.653, 6.576, 8.066], [2.259, 8.384, 7.947], [7.618, 7.152, 10.636], [8.855, 4.215, 11.864], [4.844, 1.455, 13.926], [6.055, 1.574, 12.793], [0.204, 7.961, 6.434], [2.399, 4.36, 9.748], [7.929, 2.021, 10.547], [8.392, 6.277, 13.231], [6.037, 5.682, 12.296], [3.993, 4.448, 13.362], [8.663, 4.085, 9.061], [6.92, 0.794, 10.171], [3.444, 9.316, 10.04], [6.09, 3.125, 12.4], [5.568, 4.414, 13.251], [1.973, 1.76, 9.416], [4.64, 7.207, 14.592], [9.102, 10.183, 6.639], [2.8, 1.732, 5.304], [9.939, 0.973, 8.868], [10.301, 8.096, 24.27], [5.062, 2.832, 20.023], [3.601, 0.309, 18.81], [6.8, 2.848, 24.272], [3.797, 5.502, 16.609], [1.553, 4.142, 24.644], [3.3, 1.373, 22.882], [0.023, 7.646, 19.735], [10.299, 9.348, 22.686], [3.301, 2.847, 24.27], [6.702, 4.243, 20.47], [8.691, 6.633, 19.422], [8.251, 8.097, 20.661], [8.547, 1.413, 19.022], [8.551, 1.702, 24.696], [3.3, 6.624, 22.884], [6.802, 6.623, 22.884], [8.549, 9.391, 24.644], [8.551, 5.511, 23.171], [8.6, 5.301, 21.043], [10.302, 6.626, 22.88], [1.55, 1.7, 24.694], [10.17, 9.423, 20.566], [5.105, 8.214, 20.366], [5.083, 0.182, 21.06], [10.416, 3.883, 20.61], [3.301, 8.097, 24.271], [5.05, 1.701, 24.696], [1.552, 10.119, 20.964], [8.642, 2.876, 20.327], [10.3, 1.374, 22.884], [0.886, 9.371, 16.786], [8.316, 4.829, 16.77], [5.051, 6.951, 24.696], [3.489, 9.44, 20.383], [6.8, 9.346, 22.688], [10.3, 4.098, 22.69], [6.87, 10.474, 18.836], [6.642, 9.342, 20.646], [9.852, 8.288, 16.284], [6.802, 8.096, 24.271], [7.009, 2.457, 18.119], [2.75, 8.124, 18.976], [5.046, 4.142, 24.645], [8.547, 4.143, 24.646], [1.544, 2.766, 20.24], [6.801, 1.374, 22.884], [4.992, 5.114, 21.082], [8.553, 6.95, 24.696], [5.05, 0.261, 23.171], [1.582, 5.268, 21.047], [9.74, 2.475, 17.475], [3.3, 4.097, 22.686], [3.328, 3.808, 20.64], [5.191, 1.543, 18.444], [1.549, 0.261, 23.169], [3.032, 4.738, 18.881], [5.05, 5.511, 23.172], [5.05, 9.391, 24.644], [8.549, 0.262, 23.171], [6.8, 4.096, 22.688], [8.426, 8.096, 17.918], [6.979, 9.344, 17.04], [1.549, 9.392, 24.642], [8.512, 0.18, 20.968], [6.948, 5.583, 19.049], [3.301, 9.346, 22.687], [10.301, 2.847, 24.272], [10.218, 4.565, 16.755], [1.55, 5.512, 23.172], [1.549, 6.951, 24.696], [7.693, 8.056, 15.553], [1.475, 1.072, 17.649], [0.351, 6.548, 16.646], [5.684, 0.697, 16.449], [3.089, 8.066, 16.521], [5.575, 9.614, 14.469], [1.61, 6.414, 19.257], [10.278, 5.058, 18.901], [8.058, 9.541, 14.031], [6.715, 8.108, 12.892], [8.399, 10.473, 16.046], [7.786, 2.527, 15.667], [0.937, 8.794, 12.351], [10.013, 8.793, 14.328], [6.265, 6.034, 16.396], [4.267, 8.599, 12.319], [0.374, 5.789, 12.855], [3.259, 10.45, 15.613], [5.368, 8.261, 17.187], [2.227, 4.729, 11.932], [10.145, 0.174, 18.955]]}, "structure_after_r2SCAN": {"cell_angstrom": [10.5, 10.5, 30.0], "elements": "O O Si O O O O O O O Si O O O Si Si O O Si Si O O Si Si O O Si O Si Si O Si Si Si Si Si O Si Si O Si O Si O O O O O Si O O O O O O Si O O O O O O O Si O O Si O O O O O Hf O O Hf O O O O O Hf Hf Hf O Hf O O O O Hf O O O Hf O O Hf Hf O O O O O O O Hf O O O Hf Hf Hf O O O O O O O O Hf O O O Hf Hf Hf O Hf O Hf O O Hf O O O O Hf Hf Hf O O Ac O O Ac O Lu O Lu O O Ac Ac O Ac O O O O Ac O", "tags": "01011101001011010000100101111100011100000000010100001111011111011111100021121221221111222221221111221121121221112112212122112112122221121122122111111111111111111111", "positions_angstrom": [[8.918, 8.432, 8.482], [7.294, 1.471, 13.412], [9.775, 1.052, 7.248], [7.512, 9.899, 10.195], [2.384, 7.137, 11.236], [5.754, 0.933, 11.342], [4.837, 8.443, 8.08], [10.448, 2.84, 10.628], [6.283, 1.078, 8.696], [0.777, 1.049, 6.661], [7.099, 6.942, 12.103], [5.702, 6.305, 5.652], [0.689, 0.404, 11.26], [4.746, 6.964, 10.091], [7.134, 6.383, 6.524], [5.136, 8.581, 13.482], [3.78, 4.45, 5.397], [2.109, 9.531, 5.536], [1.842, 8.138, 6.378], [5.511, 2.351, 8.05], [9.542, 8.632, 11.128], [2.535, 3.349, 7.351], [4.111, 5.93, 6.048], [8.917, 3.379, 10.51], [6.579, 3.515, 7.828], [1.459, 4.116, 16.577], [0.523, 1.398, 10.046], [3.793, 3.226, 17.181], [3.699, 7.95, 10.858], [8.417, 8.552, 10.022], [4.159, 5.885, 7.672], [8.142, 3.76, 7.55], [2.794, 3.078, 8.92], [4.571, 0.753, 14.941], [2.928, 4.616, 17.08], [9.377, 5.325, 13.092], [8.94, 2.442, 6.949], [2.239, 0.499, 6.234], [9.228, 8.556, 6.892], [8.087, 7.658, 6.122], [5.133, 6.892, 8.515], [8.111, 5.044, 6.525], [3.501, 2.99, 6.086], [4.367, 2.756, 9.119], [4.866, 2.257, 6.576], [9.585, 4.444, 14.472], [2.849, 6.98, 5.729], [6.089, 4.578, 14.562], [3.508, 9.333, 8.41], [3.264, 0.193, 7.516], [6.653, 6.576, 8.066], [2.259, 8.384, 7.947], [7.516, 7.266, 10.579], [8.868, 4.369, 11.814], [4.691, 1.811, 13.723], [5.932, 1.905, 12.629], [0.204, 7.961, 6.434], [2.403, 4.371, 9.723], [7.918, 2.09, 10.579], [8.187, 6.433, 13.182], [5.818, 6.004, 12.282], [3.761, 4.67, 13.234], [8.663, 4.085, 9.061], [6.901, 0.875, 10.176], [3.394, 9.339, 10.014], [5.917, 3.45, 12.193], [5.332, 4.677, 13.126], [1.954, 1.769, 9.398], [4.564, 7.575, 14.543], [9.102, 10.183, 6.639], [2.8, 1.732, 5.304], [9.939, 0.973, 8.868], [10.035, 8.649, 24.048], [4.771, 3.335, 19.806], [3.361, 0.742, 18.58], [6.534, 3.401, 24.05], [3.559, 5.914, 16.412], [1.287, 4.694, 24.422], [3.034, 1.926, 22.66], [-0.227, 8.116, 19.588], [10.033, 9.901, 22.464], [3.035, 3.4, 24.048], [6.437, 4.708, 20.232], [8.441, 7.125, 19.252], [7.983, 8.621, 20.455], [8.319, 1.92, 18.861], [8.285, 2.256, 24.474], [3.034, 7.177, 22.662], [6.536, 7.176, 22.662], [8.283, 9.944, 24.422], [8.285, 6.064, 22.949], [8.32, 5.823, 20.86], [10.036, 7.178, 22.658], [1.284, 2.254, 24.472], [9.91, 9.921, 20.342], [4.844, 8.728, 20.228], [4.833, 0.723, 20.828], [10.171, 4.385, 20.416], [3.035, 8.65, 24.049], [4.784, 2.254, 24.474], [1.286, 10.64, 20.759], [8.405, 3.378, 20.184], [10.034, 1.927, 22.662], [0.72, 9.778, 16.635], [8.14, 5.267, 16.532], [4.785, 7.504, 24.474], [3.218, 9.933, 20.169], [6.534, 9.9, 22.466], [10.034, 4.651, 22.468], [6.67, 10.939, 18.619], [6.375, 9.855, 20.422], [9.688, 8.694, 16.162], [6.536, 8.649, 24.049], [6.756, 2.955, 18.018], [2.512, 8.567, 18.846], [4.78, 4.695, 24.423], [8.281, 4.696, 24.424], [1.288, 3.259, 20.122], [6.535, 1.927, 22.662], [4.744, 5.619, 20.861], [8.287, 7.504, 24.474], [4.784, 0.814, 22.949], [1.326, 5.802, 20.826], [9.523, 2.952, 17.381], [3.034, 4.65, 22.464], [3.066, 4.323, 20.42], [4.957, 1.985, 18.257], [1.283, 0.814, 22.947], [2.716, 5.16, 18.642], [4.784, 6.064, 22.95], [4.784, 9.944, 24.422], [8.283, 0.815, 22.949], [6.534, 4.649, 22.466], [8.224, 8.533, 17.739], [6.805, 9.791, 16.813], [1.283, 9.945, 24.42], [8.266, 0.709, 20.779], [6.719, 6.042, 18.835], [3.035, 9.899, 22.465], [10.035, 3.4, 24.05], [10.019, 4.983, 16.601], [1.284, 6.064, 22.95], [1.283, 7.504, 24.474], [7.523, 8.474, 15.379], [1.25, 1.52, 17.385], [0.231, 6.97, 16.61], [5.508, 1.134, 16.253], [2.945, 8.497, 16.375], [5.454, 9.988, 14.292], [1.313, 6.88, 18.951], [9.984, 5.528, 18.729], [7.986, 9.909, 13.826], [6.628, 8.398, 12.779], [8.279, 10.883, 15.836], [7.604, 2.902, 15.497], [0.916, 8.82, 12.318], [9.901, 9.103, 14.224], [6.07, 6.43, 16.244], [4.131, 8.722, 12.242], [0.215, 6.152, 12.802], [3.107, 10.826, 15.389], [5.211, 8.718, 17.075], [1.923, 4.743, 11.87], [9.867, 0.61, 18.727]]}, "run_times": ["melt and quench of 2 cells with the learned potential PET-MAD, 64 runs (164 atoms): 3,224 to 7,169 s each on 4 vCPUs (AMD EPYC, Intel Xeon).", "r²SCAN relaxation, 128 runs (164 atoms): 343 to 2,541 s each on 16 vCPUs (AMD EPYC, Intel Xeon).", "HSE06 single point, 4 runs (164 atoms): 760 to 2,092 s each on 16 vCPUs (AMD EPYC, Intel Xeon)."]}